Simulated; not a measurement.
{"formula": "GaVO4", "space_group": "C2/m", "property": "quasiparticle band gap", "method": {"name": "G₀W₀ from r²SCAN with the DFT code's correction for the incomplete basis, without phonons or spin–orbit coupling, but for the values that name the coupling", "program": "The DFT code, with the basis correction from", "known_error": "In our tests on 28 compounds of Ti, V or Cr, G₀W₀ from r²SCAN with the basis correction and the self-energy's diagonal alone missed 9 measured band gaps by 0.3 eV on average (by 6% in the median) and by 0.9 at worst, and was too wide in 7 and too narrow in 2. It lay from 0.27 eV below to 2.61 eV above the 19 measured optical gaps, which excitons can lower, and differed from them by 32% in the median. Spin–orbit coupling was included in 24 of those tests."}, "notes": ["For the gap with spin–orbit coupling, each band edge is moved as the coupling moves it in r²SCAN.", "Excitons absorb light below this gap: by some tens of meV in a covalent semiconductor, by up to several tenths of an eV in an oxide, and by 1 to 4 eV where molecular ions or separate groups, such as NO₂⁻ or VO₄³⁻, hold them.", "Coordinates of k are in the reciprocal axes of the conventional cell."], "structure": {"cell": {"a": 12.028, "b": 3.615, "c": 6.548, "beta": 107.58}, "sites": [["Ga", "4i", 0.1991, 0, 0.3076], ["V", "4i", 0.0996, 0, 0.7348], ["O", "4i", 0.0488, 0, 0.3491], ["O", "4i", 0.1366, 0, 0.9978], ["O", "4i", 0.2557, 0, 0.6515], ["O", "4i", 0.3712, 0, 0.3046]], "relaxed_in": "r²SCAN", "starting_structure": "a calculated one from the Alexandria database"}, "values": {"band_gap_eV": 3.78, "gap_type": "indirect", "valence_top_at": "near k = (0.03, 0.53, 0.03)", "conduction_bottom_at": "near k = (0.94, 0.33, −0.28)", "least_direct_gap_eV": 3.86, "least_direct_gap_at": "near k = (1, 0.39, −0.11)", "numerical_error_eV": 0.25, "quasiparticle_weight_at_valence_top": 0.73, "quasiparticle_weight_at_conduction_bottom": 0.72, "gap_between_the_same_states_in_r²SCAN_eV": 2.58, "gap_between_the_same_states_with_bare_exchange_eV": 14.8, "band_gap_with_spin_orbit_eV": 3.77, "least_direct_gap_with_spin_orbit_eV": 3.85}, "ground_state": {"method": "r²SCAN", "program": "dft", "energy_above_hull_meV_per_atom": 24, "band_gap_eV": 2.57, "magnetic_order": "none"}, "notes_on_the_results": {"notes": ["On 48 k-points, with the screening and the empty bands cut off at 100 eV, G₀W₀'s gap is an unconverged 4.06 eV between the final edge states. Extrapolating the mesh, from 16 and 48 points, changes that by −0.01 eV. The DFT code's own correction for the incomplete basis, taken from two further runs on that finer mesh, one without it and one with it and with the program's own choice of bands and screening cutoff, changes it by −0.27 eV. An edge lies between the mesh's points, where the correction is interpolated. The numerical error is about ±0.25 eV, mostly from the basis. The basis's share of that error isn't measured for this crystal, but is taken as 40% of the correction, and at least 0.25 eV.", "The compact d levels of V converge very slowly with the basis in GW, so where they form a band edge, the gap rests on the DFT code's correction for that basis, and may be off by a few tenths of an eV. Its accuracy isn't established for V, where the error may be larger.", "Spin–orbit coupling changes r²SCAN's gap by under 0.02 eV.", "As is usual, this G₀W₀ takes only the self-energy's diagonal, and linearises the quasiparticle equation. The weights Z are from the runs without the basis correction.", "The DFT code gives the quasiparticle levels and their correction for the basis, and our own scripts extrapolate them in k-points and interpolate them onto a denser mesh of k-points.", "The remaining notes are on the crystal's structure and ground state.", "The crystal lies 24 meV per atom above another structure of this formula, one built by analogy with a form of InVO₄, in space group Cmcm."]}, "run_times": {"this_property": ["G₀W₀@r²SCAN quasiparticle energies with their ground state (12 atoms, 16 k-points, 358 bands, 100 eV screening cutoff): 14 s on 4 vCPUs (Intel Xeon).", "G₀W₀@r²SCAN quasiparticle energies with their ground state (12 atoms, 48 k-points, 358 bands, 100 eV screening cutoff): 15 s on 16 vCPUs (Intel Xeon).", "r²SCAN single point with band energies, 2 runs (12 atoms, 80 k-points): 6 s (bands at 5 k-points) and 7 s (bands at 12 k-points) on 4 vCPUs (Intel Xeon).", "G₀W₀@r²SCAN quasiparticle energies without the basis correction, with their ground state (12 atoms, 48 k-points, 358 bands, 100 eV screening cutoff): 93 s on 4 vCPUs (Intel Xeon).", "G₀W₀@r²SCAN quasiparticle energies with the basis correction, with their ground state (12 atoms, 48 k-points, 262 bands, 101 eV screening cutoff): 2.0 min on 4 vCPUs (Intel Xeon).", "r²SCAN+SOC single point with band energies (12 atoms, 80 k-points, with a search for the band edges over many further k-points): 12 s on 16 vCPUs (Intel Xeon).", "Together these used 23 vCPU-minutes."]}}